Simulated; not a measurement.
{"formula": "Mg2Pb", "space_group": "Fm-3m", "property": "Bader charges", "method": {"name": "r²SCAN, with Bader's analysis of the density", "program": "our DFT code", "known_error": "In our tests on over 100 crystals, our DFT code's and VASP's mean charges of an element differed by 0.01 e in the median, and by about 0.3 e at most, in perchlorates, where our DFT code's match a calculation with all the electrons."}, "notes": ["A Bader charge is not an oxidation state: in a salt it's usually smaller, and in an alloy it also counts how the atoms share the space.", "Our own script averages the atoms' charges, and gives any maximum of the density on a bond between two like atoms of a non-metal or metalloid to those atoms.", "The values leave out spin–orbit coupling.", "The remaining notes are on the crystal's structure and ground state.", "Without spin–orbit coupling, the gap in r²SCAN of a compound of Pb, Bi or Po can be far wider than the real one, as it is in PbTe and Bi₂Te₃.", "With spin–orbit coupling a gap in r²SCAN is usually too narrow, so it needn't be nearer the real one than the gap without."], "values": {"mean_charges_e": {"Mg": 1.5, "Pb": -3.0}, "mean_basin_volumes_Å3": {"Mg": 8.6, "Pb": 62.5}}, "structure": {"cell": {"a": 6.83}, "sites": [["Mg", "8c", 0.25, 0.25, 0.25], ["Pb", "4a", 0, 0, 0]], "relaxed_in": "r²SCAN", "starting_structure": "a measured one from the Crystallography Open Database"}, "ground_state": {"method": "r²SCAN", "program": "our DFT code", "energy_above_hull_meV_per_atom": 0, "magnetic_order": "none"}, "run_times": {"this_property": ["Our DFT code, r²SCAN single point with Bader charges (3 atoms, 8×8×8 k-mesh): 3 s on 4 vCPUs (AMD EPYC)."]}}